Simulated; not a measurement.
{"formula": "Ta4AlC3", "space_group": "P6_3/mmc", "property": "the phonon spectrum, its stability, and the vibrational entropy and zero-point energy", "method": {"name": "harmonic phonons, starting from the crystal as relaxed in r²SCAN", "program": "dft", "settings": {"functional": "PBEsol"}, "run_in": "PBEsol", "as_run": ["The crystal was first relaxed again in that method, from 12.71 to 12.55 Å³ per atom."], "by_quantity": ["standard entropy: PBEsol, harmonic, at 298 K, on the crystal relaxed again in that", "heat capacity: PBEsol, harmonic, at constant volume, at 298 K, on the crystal relaxed again in that", "highest phonon at Γ without LO–TO splitting: PBEsol, harmonic, on the crystal relaxed again in that"], "in_general": "Force constants come from frozen waves, after relaxing the crystal again if the functional is another, and the LO–TO splitting from Born charges. Anharmonicity is left out, so a structure that heat keeps stable can have imaginary modes. Soft modes depend strongly on the cell, and therefore on the functional. Nine in ten simple crystals' entropies lie within 6% of measured ones (76 tests; CRC Handbook; Robie and Hemingway, 1995). The DFT code gives the forces and Born charges. Our own scripts find the force constants and frequencies at the calculated wavevectors. phonopy interpolates between them, and the scripts sum over its modes.", "caveats": ["Two forms have this group. This is β, with some Ta in trigonal prisms of C, and α is calculated apart."]}, "notes": ["Dispersion: every mode's frequency in cm⁻¹ along three lines from Γ, in the reciprocal axes of the conventional cell, up to the wave that doubles the primitive cell. A point with * is interpolated."], "values": {"has_no_imaginary_phonon_by_PBEsol": true, "lowest_optical_phonon_at_Γ_(negative_if_imaginary)_by_PBEsol_in_cm⁻¹": 41, "highest_phonon_at_Γ_without_the_LO_shift_by_PBEsol_in_cm⁻¹": 726, "lowest_phonon_among_the_waves_that_double_the_cell_(negative_if_imaginary)_by_PBEsol_in_cm⁻¹": 23, "most_imaginary_phonon_(negative_or_0_if_there_is_none)_by_PBEsol_in_cm⁻¹": 0, "top_of_the_phonon_spectrum_by_PBEsol_in_cm⁻¹": 726, "mean_phonon_frequency_by_PBEsol_in_cm⁻¹": 348, "ratio_of_the_lowest_phonon_gap's_upper_edge_to_its_lower_(1_if_there_is_no_gap)_by_PBEsol": 1.23, "zero-point_energy_by_PBEsol_in_meV_per_atom": 64.7, "vibrational_entropy_at_298_K_by_PBEsol_in_J/(K·mol_of_atoms)": 21.8, "harmonic_heat_capacity_at_298_K_by_PBEsol_in_J/(K·mol_of_atoms)": 19.1}, "structure": {"cell": {"a": 3.089, "c": 24.614}, "sites": [["Ta", "4f", "1/3", "2/3", 0.0547], ["Ta", "4f", "1/3", "2/3", 0.6593], ["Al", "2c", "1/3", "2/3", 0.25], ["C", "2a", 0, 0, 0], ["C", "4e", 0, 0, 0.1104]], "relaxed_in": "r²SCAN", "starting_structure": "a calculated one from the Materials Project"}, "notes_on_the_results": {"notes": ["Harmonic phonons with PBEsol, by frozen waves at 8 distinct wavevectors, interpolated by phonopy from a superlattice that is at least 12 Å across. The softest waves were calculated again with more k-points. The crystal was first relaxed again in that method, from 12.71 to 12.55 Å³ per atom. The electrons are smeared by 0.15 eV, which weakens any anomaly that comes from the Fermi surface.", "Structure in PBEsol: {\"group\": \"P6_3/mmc\", \"cell\": {\"a\": 3.077, \"c\": 24.485}, \"sites\": [[\"Ta\", \"4f\", \"1/3\", \"2/3\", 0.0546], [\"Ta\", \"4f\", \"1/3\", \"2/3\", 0.659], [\"Al\", \"2c\", \"1/3\", \"2/3\", 0.25], [\"C\", \"2a\", 0, 0, 0], [\"C\", \"4e\", 0, 0, 0.1101]]} Neighbours: Ta1 has 6 C (3 at 2.22 and 3 at 2.24 Å) and 12 Ta (6 at 3.08, 3 at 3.11 and 3 at 3.21 Å) [TaC₆ trigonal prism]. Ta2 has 3 C at 2.14 Å, 3 Al at 2.85 Å and 9 Ta (6 at 3.08 and 3 at 3.11 Å). Al has 6 Ta at 2.85 Å and 6 Al at 3.08 Å [anticuboctahedron]. C1 has 6 Ta at 2.22 Å. C2 has 6 Ta (3 at 2.14 and 3 at 2.24 Å).", "Stability: no mode is imaginary at the wavevectors that were calculated, and the interpolation finds none between them, though it can miss a weak instability to a uniform strain.", "At Γ the optical modes are at 41 (×2), 48 (×2), 62, 72 (×2), 96, 101 (×2), 109 (×2), 128, 131 (×2), 134 (×2), 165, 182, 183 (×2), 184 (×2), 203, 209, 343, 344, 573, 574 (×2), 574 (×2), 576, 640 (×2), 640 (×2), 652 (×2), 652 (×2), 662, 663, 725 and 726 cm⁻¹. No mode elsewhere is higher.", "On the zone's boundary, where a wave doubles the cell, the lowest mode at each point is 23 cm⁻¹ at A, 126 cm⁻¹ at M and 128 cm⁻¹ at L. The softest has 93% of its kinetic energy on Ta, and moves the atoms mostly perpendicular to c.", "Branches, with each element's share of their kinetic energy: 28 from 0 to 279 cm⁻¹ (84% Ta, 15% Al); 2 from 342 to 344 cm⁻¹ (97% Al); 6 from 573 to 622 cm⁻¹ (98% C); 12 from 635 to 726 cm⁻¹ (99% C). The widest gap between them spans 229 cm⁻¹. The lowest gap runs from 279 to 342 cm⁻¹, and the frequency of its upper edge is 1.23 times that of its lower edge.", "The mean frequency is 348 cm⁻¹. By element it is 156 for Ta, 257 for Al and 633 for C. At 298 K the root-mean-square displacement along one axis, averaged over all directions, is 0.048 Å for Ta, 0.078 Å for Al and 0.057 Å for C.", "The zero-point energy is 64.7 meV per atom, and the vibrational free energy, with it, is 33 meV per atom at 298 K, −61 at 600 K and −240 at 1000 K. At 298 K the entropy is 21.8 and the heat capacity at constant volume 19.1 J/(K·mol of atoms), which is 77% of 3R. These leave out anharmonicity, thermal expansion and the electrons' part.", "Along (ζ, 0, 0), ζ = 0: 0 (×3), 41 (×2), 48 (×2), 62, 72 (×2), 96, 101 (×2), 109 (×2), 128, 131 (×2), 134 (×2), 165, 182, 183 (×2), 184 (×2), 203, 209, 343, 344, 573, 574 (×2), 574 (×2), 576, 640 (×2), 640 (×2), 652 (×2), 652 (×2), 662, 663, 725, 726; ζ = 1/4: 92, 96, 100, 104, 108, 109, 110, 114, 128, 131, 134, 136, 137, 142, 143, 143, 150, 151, 169, 170, 175, 181, 182, 186, 187, 188, 245, 246, 343, 344, 576, 578, 588, 589, 601, 601, 649, 649, 652, 652, 654, 655, 657, 658, 659, 660, 721, 721; ζ = 1/2: 126, 132, 132, 134, 135, 135, 136, 142, 142, 150, 154, 154, 156, 156, 156, 157, 159, 166, 189 (×2), 190, 191, 200, 204, 212, 213, 278, 279, 344, 344, 585, 588, 594, 595, 621, 622, 641, 642, 651, 651, 657, 657, 659 (×2), 668, 669, 719, 720.", "Along (ζ, ζ, 0), ζ = 0: as above; ζ = 1/3*: 124 (×2), 134 (×2), 136 (×2), 152 (×2), 166 (×2), 167 (×2), 169, 171, 176, 177 (×2), 178 (×2), 181, 190, 194, 211, 213, 247, 247, 248 (×2), 342 (×2), 579, 581, 594 (×2), 595 (×2), 635, 636, 670 (×2), 671 (×2), 675 (×2), 676 (×2), 683, 684; ζ = 1/2: 126, 132, 132, 134, 135, 135, 136, 142, 142, 150, 154, 154, 156, 156, 156, 157, 159, 166, 189 (×2), 190, 191, 200, 204, 212, 213, 278, 279, 344, 344, 585, 588, 594, 595, 621, 622, 641, 642, 651, 651, 657, 657, 659 (×2), 668, 669, 719, 720.", "Along (0, 0, ζ), ζ = 0: as above; ζ = 1/4*: 12 (×2), 20, 34 (×2), 54, 55 (×2), 69 (×2), 102 (×2), 103, 108 (×2), 124, 131 (×2), 133 (×2), 168, 180, 183 (×4), 204, 208, 343, 344, 574, 574 (×2), 574 (×2), 576, 640 (×4), 652 (×2), 652 (×2), 663, 663, 725, 726; ζ = 1/2: 23 (×4), 38 (×2), 63 (×4), 105 (×4), 114 (×2), 132 (×4), 174 (×2), 183 (×4), 206 (×2), 343 (×2), 575 (×4), 575 (×2), 640 (×4), 652 (×4), 663 (×2), 726 (×2)."]}, "run_times": {"this_calculation": ["PBEsol single point, 3 runs (16 atoms): from 4 s (64 k-points) to 9 s (512 k-points) on 4 vCPUs (Intel Xeon), summing to 21 s.", "PBEsol single point, 65 runs: from 6 s (16 atoms, 2,304 k-points) to 5.7 min (32 atoms, 1,152 k-points) on 16 vCPUs, summing to 1.8 h.", "PBEsol relaxation, 2 runs (16 atoms, 6 steps): 14 s (512 k-points) and 17 s (288 k-points) on 16 vCPUs.", "phonopy, phonon spectrum and thermal properties from given force constants (16 atoms): 3 s on 4 vCPUs (AMD EPYC).", "phonopy, phonon dispersion from given force constants (16 atoms): 2 s on 4 vCPUs (AMD EPYC).", "Together these used 29 vCPU-hours."]}}